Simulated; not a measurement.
{"formula": "Sb2Te3", "space_group": "C2/m", "property": "a calculation that gave no result", "of": {"calculation": "the dielectric response"}, "method": {"name": "the dielectric response, for the crystal as relaxed in r²SCAN+rVV10", "program": "dft"}, "notes": ["The remaining notes are on the crystal's structure and ground state.", "The ground state's two gaps alone don't show whether spin–orbit coupling has inverted the bands.", "Without spin–orbit coupling, a narrow gap in r²SCAN+rVV10 of a compound of Sb, Te, Hg or Tl can be too wide as well as too narrow.", "With spin–orbit coupling a gap in r²SCAN+rVV10 is usually too narrow, unless the bands are inverted, so it needn't be nearer the real one than the gap without."], "structure": {"cell": {"a": 15.461, "b": 4.247, "c": 10.174, "beta": 95.43}, "sites": [["Sb", "4i", 0.0184, 0, 0.2856], ["Sb", "4i", 0.2352, 0, 0.6836], ["Te", "4i", 0.1697, 0, 0.1455], ["Te", "4i", 0.3638, 0, 0.5035], ["Te", "4i", 0.427, 0, 0.138]], "relaxed_in": "r²SCAN+rVV10", "starting_structure": "a calculated one from the Materials Project"}, "ground_state": {"method": "r²SCAN+rVV10", "program": "dft", "energy_above_hull_meV_per_atom": 35, "magnetic_order": "none"}, "notes_on_the_results": {"notes": ["It was stopped before it finished.", "The remaining notes are on the crystal's structure and ground state.", "The crystal lies 35 meV per atom above another structure of this formula, a measured one (COD 9007590) in space group R-3m, whose strongest bonds, judged by their lengths, form layers."]}, "run_times": {"this_calculation": ["r²SCAN+rVV10 finite-difference Γ-point phonons with their ground state (10 atoms, 120 k-points): 5.6 min on 16 vCPUs (AMD EPYC).", "r²SCAN DFPT permittivity and Born charges with their ground state (10 atoms, 120 k-points, 864-point k-mesh for the field's response in a reduced basis): 10 min on 32 vCPUs (Intel Xeon).", "r²SCAN DFPT permittivity and Born charges with their ground state, stopped by an error (10 atoms, 480 k-points): 56 min on 16 vCPUs (Intel Xeon).", "Together these used 22 vCPU-hours."]}}